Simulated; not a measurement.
{"material": "amorphous SiO₂/largely crystalline HfO₂ with an oxide layer of 75% Zr and 25% Hg", "family": "dipole layers between amorphous silica and largely crystalline hafnia", "design": {"dopant": "Zr", "codopant": "Hg", "share": 25}, "added_cations_1e14_per_cm2": {"Hg": 1.81, "Zr": 5.44}, "method": "Learned potentials made this structure. NEP89 quenched the two films, and PET-MAD relaxed them, and then, with every mass set to 25 u, melted the middle of the stack at 5000 K, held it at 3200 K for 4.5 ps, cooled it to 1400 K in 9 ps and then to 100 K, and relaxed it. r²SCAN at 500 eV (PAW, Γ point, dipole correction) then relaxed it for up to 12 steps, towards 0.12 eV/Å. Atoms tagged 0 stayed where the potentials put them, and those tagged 2 moved as one body. The undoped stacks' and crystalline oxides' values were calculated beforehand in the DFT code, with the same PAW files. A threshold shift is the vacuum step of a blank, which is the same stack with a layer of HfO₂, less this stack's.", "check_against_measurements": "This method missed its check: for six elements, differences between mean shifts were 0.32 V off, where 0.25 was allowed and predicting no change gives 0.44. That supports a large change's direction, and not its size. The other quantities are unchecked. No measured shift was compared for Hg. No measured shift was compared for Zr.", "limits": "There is no silicon channel, gate metal or fixed charge, and the layer was put at the interface by hand. The potentials have no explicit long-range electrostatics. PET-MAD's energies favour large dipoles more than r²SCAN's do, so it probably exaggerates differences between layers. The slab's free faces can set its gap. The melt's height is fixed by an assumed volume for each oxide, which the added thickness mostly repeats.", "note": "This is one small glass. Its step scatters from glass to glass by 0.6 to 1.2 V, depending on the layer, so only the mean of many is a prediction. A state's shares are as the DFT code divides it among the atoms, and another division would give other shares.", "zero_of_the_shifts": "The blank only adds HfO₂ to HfO₂, which should shift nothing, yet its vacuum step lies 0.26 ± 0.05 V from that of the stack with no layer, for an unknown cause. So the zero of these shifts is unsure by about that much, and those from the blank were mostly more negative than the measured ones.", "threshold_shift_of_all_cells_V": {"mean": -0.465, "standard_error": 0.078, "cells": 104, "mean_from_the_stack_with_no_layer": -0.166}, "r2SCAN": {"vacuum_step_hafnia_less_silica_eV": -0.528, "slab_gap_eV": 3.011, "highest_filled_state_shares": {"O": 0.95, "Si": 0.0, "Hf": 0.05, "Zr": 0.0, "Hg": 0.0}, "lowest_empty_state_shares": {"O": 0.53, "Si": 0.03, "Hf": 0.02, "Zr": 0.05, "Hg": 0.37}, "threshold_shift_V": -1.094, "largest_force_left_eV_per_angstrom": 0.093, "dopants": {"Hg": {"effective_coordination_number": 2.04, "oxygen_bond_angstrom": 2.014, "share_of_its_oxygens_on_Si": 0.5, "share_of_its_oxygens_on_Hf": 0.5}, "Zr": {"effective_coordination_number": 4.89, "oxygen_bond_angstrom": 2.061, "share_of_its_oxygens_on_Si": 0.38, "share_of_its_oxygens_on_Hf": 0.69}}, "Si_O_Si_bridges": 41, "oxygens_on_one_Si": 14, "O_O_bonds": 0}, "structure_from_the_learned_potentials": {"cell_angstrom": [10.5, 10.5, 29.0], "elements": "O Si O Si O O O Si Si Si Si O O O O O O O Si O O O O O O O O Si Si O O O Si Si Si Si O O O O O Si O Si Si O O Si O O O Si Si Si O O Si O O O O O O O O O O Si Si O O Si O O O O Hf O Hf O Hf O O O O O O O Hf O O O O Hf O Hf Hf Hf Hf Hf O O O O O O O O Hf Hf O O O O O O O O Hf Hf O O Hf O Hf O O Hf O Hf O Hf O O Hf O Hf O Hf Hf O Hf O O Zr O O Zr Zr Hg O O O O O Zr O O O O Zr O O O Zr Hg", "tags": "1110001101110111100011001101110100101100111100011110000000010000010000011221121111111212211212212211222212111121112221121222222221121121221211221111111111111111111111", "positions_angstrom": [[6.512, 7.259, 14.333], [5.199, 10.052, 12.487], [6.005, 2.47, 9.385], [8.991, 2.382, 6.293], [5.299, 9.043, 7.192], [9.316, 6.219, 5.207], [5.387, 4.773, 14.572], [4.366, 10.079, 15.5], [4.609, 7.704, 7.775], [1.838, 6.412, 14.771], [5.131, 2.254, 10.721], [1.779, 0.118, 10.294], [9.418, 9.768, 7.555], [3.29, 9.291, 18.876], [7.264, 5.24, 9.931], [2.858, 3.558, 13.662], [4.305, 5.282, 9.409], [3.86, 3.095, 8.081], [1.38, 1.75, 6.652], [6.755, 5.609, 5.2], [4.081, 8.958, 11.952], [4.669, 7.83, 9.373], [10.026, 8.776, 5.206], [5.055, 3.831, 5.941], [5.52, 3.656, 11.491], [8.245, 1.578, 10.243], [8.08, 2.36, 7.647], [4.343, 6.596, 10.34], [6.713, 5.652, 14.23], [7.305, 5.151, 12.722], [10.437, 7.407, 7.405], [0.034, 2.638, 20.12], [5.292, 5.45, 5.873], [2.692, 6.386, 6.224], [2.733, 1.008, 9.355], [8.342, 5.941, 8.833], [5.449, 6.316, 11.46], [9.779, 5.677, 9.556], [0.071, 2.704, 6.566], [8.96, 0.892, 5.589], [2.0, 4.221, 9.757], [2.799, 7.984, 12.22], [7.822, 5.269, 15.328], [0.667, 9.603, 10.869], [9.948, 10.167, 6.057], [8.339, 5.241, 7.392], [8.464, 3.611, 5.374], [7.332, 1.667, 8.906], [10.054, 10.374, 11.725], [0.742, 5.28, 14.298], [5.433, 0.929, 11.606], [4.161, 2.634, 6.558], [5.199, 0.071, 7.707], [8.218, 5.172, 5.773], [0.951, 0.298, 6.054], [2.693, 2.35, 5.887], [10.4, 7.28, 5.774], [2.547, 5.174, 7.317], [3.906, 0.121, 8.686], [10.438, 8.73, 9.731], [8.208, 7.57, 8.674], [5.4, 6.366, 7.24], [3.919, 6.022, 5.19], [6.625, 0.3, 8.415], [1.715, 1.569, 8.216], [3.531, 2.041, 10.387], [4.995, 1.237, 6.581], [9.597, 8.398, 8.405], [3.162, 4.442, 8.645], [3.12, 7.67, 7.118], [1.366, 6.71, 5.372], [6.446, 5.042, 11.346], [10.208, 4.754, 17.632], [1.848, 9.73, 23.806], [1.849, 6.232, 23.81], [5.512, 9.792, 20.174], [8.983, 1.607, 15.769], [1.846, 2.729, 23.806], [4.052, 0.783, 19.591], [2.017, 3.121, 16.044], [0.432, 4.467, 19.402], [3.56, 0.865, 16.039], [3.506, 6.661, 18.565], [7.233, 4.43, 18.57], [8.823, 9.37, 18.568], [4.253, 4.482, 21.796], [6.702, 9.491, 12.628], [9.502, 4.488, 21.795], [2.998, 7.98, 23.382], [0.42, 6.26, 20.231], [5.343, 0.866, 18.083], [9.506, 7.98, 21.797], [8.244, 0.923, 13.94], [2.995, 0.98, 23.379], [6.774, 0.982, 21.993], [9.907, 8.71, 16.591], [0.412, 9.73, 22.277], [5.663, 6.232, 22.281], [1.722, 1.185, 16.84], [9.87, 7.983, 19.731], [9.499, 0.986, 21.794], [1.528, 4.482, 21.992], [9.539, 9.734, 23.745], [9.537, 2.734, 23.746], [2.337, 4.237, 19.267], [9.541, 6.232, 23.752], [4.711, 3.906, 17.518], [10.166, 1.42, 17.56], [9.675, 0.915, 19.479], [4.647, 7.988, 19.665], [6.778, 4.483, 21.99], [8.719, 7.018, 17.081], [8.363, 10.112, 16.284], [5.506, 6.14, 20.082], [4.249, 0.981, 21.796], [7.1, 6.231, 23.809], [4.29, 9.733, 23.754], [0.219, 9.815, 20.205], [4.192, 4.618, 19.426], [8.244, 0.982, 23.378], [1.166, 9.746, 16.74], [4.29, 6.229, 23.75], [8.249, 7.981, 23.38], [1.533, 7.981, 21.99], [2.995, 4.479, 23.38], [7.096, 2.734, 23.807], [6.78, 7.98, 21.992], [5.659, 2.733, 22.28], [7.099, 9.73, 23.807], [6.465, 2.686, 18.182], [8.263, 6.821, 19.868], [5.661, 9.73, 22.281], [5.075, 2.748, 19.947], [0.564, 7.783, 18.161], [0.41, 2.732, 22.277], [7.732, 1.236, 19.037], [8.247, 4.482, 23.38], [1.524, 0.981, 21.99], [7.294, 6.372, 18.359], [0.412, 6.233, 22.28], [10.268, 2.847, 12.389], [0.919, 3.083, 14.308], [4.255, 7.987, 21.799], [4.286, 2.731, 23.748], [6.9, 10.02, 17.876], [4.563, 10.423, 13.918], [0.472, 1.268, 14.94], [9.685, 5.48, 15.887], [2.441, 8.05, 17.418], [2.602, 4.049, 11.71], [3.591, 8.723, 15.917], [2.43, 1.376, 18.69], [6.134, 8.107, 18.219], [2.934, 6.805, 11.094], [1.396, 8.69, 11.963], [8.906, 1.317, 12.129], [2.965, 5.788, 15.767], [9.678, 3.475, 15.269], [9.188, 8.288, 14.722], [7.255, 2.253, 16.46], [3.867, 4.05, 15.621], [5.949, 9.809, 15.954], [0.879, 7.233, 15.795], [2.629, 7.213, 13.623], [7.405, 9.055, 14.487], [10.022, 4.283, 10.924]]}, "structure_after_r2SCAN": {"cell_angstrom": [10.5, 10.5, 29.0], "elements": "O Si O Si O O O Si Si Si Si O O O O O O O Si O O O O O O O O Si Si O O O Si Si Si Si O O O O O Si O Si Si O O Si O O O Si Si Si O O Si O O O O O O O O O O Si Si O O Si O O O O Hf O Hf O Hf O O O O O O O Hf O O O O Hf O Hf Hf Hf Hf Hf O O O O O O O O Hf Hf O O O O O O O O Hf Hf O O Hf O Hf O O Hf O Hf O Hf O O Hf O Hf O Hf Hf O Hf O O Zr O O Zr Zr Hg O O O O O Zr O O O O Zr O O O Zr Hg", "tags": "1110001101110111100011001101110100101100111100011110000000010000010000011221121111111212211212212211222212111121112221121222222221121121221211221111111111111111111111", "positions_angstrom": [[6.584, 7.392, 14.266], [5.256, 10.093, 12.424], [6.004, 2.5, 9.345], [8.991, 2.382, 6.293], [5.299, 9.043, 7.192], [9.316, 6.219, 5.207], [5.431, 4.929, 14.527], [4.448, 10.207, 15.447], [4.609, 7.704, 7.775], [1.91, 6.539, 14.736], [5.15, 2.291, 10.695], [1.781, 0.133, 10.284], [9.418, 9.768, 7.555], [3.388, 9.462, 18.805], [7.27, 5.253, 9.925], [2.92, 3.679, 13.62], [4.301, 5.284, 9.41], [3.86, 3.095, 8.081], [1.38, 1.75, 6.652], [6.755, 5.609, 5.2], [4.117, 9.022, 11.887], [4.697, 7.826, 9.365], [10.026, 8.776, 5.206], [5.055, 3.831, 5.941], [5.563, 3.674, 11.482], [8.245, 1.619, 10.234], [8.08, 2.36, 7.647], [4.352, 6.603, 10.336], [6.771, 5.786, 14.199], [7.35, 5.219, 12.704], [10.437, 7.407, 7.405], [0.131, 2.805, 20.042], [5.292, 5.45, 5.873], [2.692, 6.386, 6.224], [2.742, 1.022, 9.357], [8.342, 5.941, 8.833], [5.452, 6.327, 11.456], [9.791, 5.685, 9.523], [0.071, 2.704, 6.566], [8.96, 0.892, 5.589], [1.999, 4.225, 9.75], [2.844, 8.05, 12.182], [7.877, 5.415, 15.302], [0.672, 9.616, 10.86], [9.948, 10.167, 6.057], [8.339, 5.241, 7.392], [8.464, 3.611, 5.374], [7.329, 1.675, 8.904], [10.052, 10.395, 11.691], [0.82, 5.411, 14.243], [5.472, 0.962, 11.542], [4.161, 2.634, 6.558], [5.199, 0.071, 7.707], [8.218, 5.172, 5.773], [0.951, 0.298, 6.054], [2.693, 2.35, 5.887], [10.4, 7.28, 5.774], [2.547, 5.174, 7.317], [3.906, 0.121, 8.686], [10.452, 8.729, 9.722], [8.208, 7.57, 8.674], [5.4, 6.366, 7.24], [3.919, 6.022, 5.19], [6.625, 0.3, 8.415], [1.715, 1.569, 8.216], [3.542, 2.065, 10.376], [4.995, 1.237, 6.581], [9.597, 8.398, 8.405], [3.162, 4.442, 8.645], [3.12, 7.67, 7.118], [1.366, 6.71, 5.372], [6.47, 5.07, 11.352], [10.339, 4.929, 17.564], [1.945, 9.914, 23.726], [1.946, 6.416, 23.73], [5.621, 9.974, 20.082], [9.053, 1.743, 15.73], [1.944, 2.914, 23.727], [4.15, 0.966, 19.519], [2.078, 3.252, 15.991], [0.512, 4.648, 19.354], [3.64, 1.006, 15.952], [3.593, 6.825, 18.521], [7.356, 4.589, 18.488], [8.895, 9.554, 18.517], [4.35, 4.666, 21.717], [6.763, 9.552, 12.542], [9.6, 4.672, 21.716], [3.096, 8.165, 23.302], [0.519, 6.449, 20.154], [5.417, 1.046, 18.001], [9.604, 8.164, 21.717], [8.277, 1.001, 13.898], [3.092, 1.164, 23.299], [6.871, 1.167, 21.913], [9.994, 8.871, 16.516], [0.51, 9.914, 22.197], [5.761, 6.416, 22.201], [1.802, 1.323, 16.78], [9.948, 8.158, 19.658], [9.597, 1.171, 21.714], [1.625, 4.666, 21.912], [9.636, 9.918, 23.665], [9.634, 2.919, 23.666], [2.417, 4.418, 19.208], [9.638, 6.416, 23.672], [4.797, 4.084, 17.463], [10.242, 1.574, 17.485], [9.754, 1.087, 19.426], [4.752, 8.165, 19.592], [6.875, 4.667, 21.911], [8.823, 7.181, 17.027], [8.443, 10.259, 16.228], [5.612, 6.316, 19.999], [4.346, 1.166, 21.716], [7.197, 6.416, 23.73], [4.387, 9.917, 23.674], [0.312, 9.994, 20.126], [4.267, 4.803, 19.374], [8.342, 1.166, 23.298], [1.261, 9.897, 16.653], [4.387, 6.414, 23.67], [8.346, 8.165, 23.301], [1.63, 8.165, 21.911], [3.093, 4.664, 23.301], [7.194, 2.918, 23.728], [6.877, 8.164, 21.912], [5.757, 2.917, 22.2], [7.196, 9.915, 23.727], [6.549, 2.864, 18.111], [8.352, 6.981, 19.786], [5.758, 9.915, 22.202], [5.166, 2.923, 19.874], [0.652, 7.976, 18.095], [0.507, 2.916, 22.198], [7.816, 1.423, 18.966], [8.344, 4.666, 23.3], [1.621, 1.165, 21.91], [7.373, 6.53, 18.294], [0.509, 6.417, 22.201], [10.335, 2.897, 12.344], [0.979, 3.214, 14.273], [4.352, 8.172, 21.72], [4.384, 2.916, 23.669], [6.977, 10.192, 17.832], [4.636, 10.488, 13.851], [0.521, 1.397, 14.861], [9.758, 5.63, 15.83], [2.527, 8.212, 17.382], [2.629, 4.115, 11.689], [3.683, 8.852, 15.872], [2.529, 1.54, 18.609], [6.226, 8.273, 18.145], [2.944, 6.853, 11.069], [1.417, 8.716, 11.951], [8.959, 1.38, 12.112], [3.009, 5.912, 15.755], [9.739, 3.62, 15.213], [9.256, 8.451, 14.647], [7.323, 2.396, 16.386], [3.935, 4.186, 15.595], [6.029, 9.97, 15.902], [0.939, 7.379, 15.725], [2.743, 7.313, 13.603], [7.476, 9.204, 14.43], [10.049, 4.307, 10.893]]}, "run_times": ["melt and quench of 2 cells with the learned potential PET-MAD, 64 runs (166 atoms): 2,075 to 6,027 s each on 4 vCPUs (AMD EPYC, Intel Xeon).", "r²SCAN relaxation, 120 runs (166 atoms): 161 to 1,134 s each on 16 vCPUs (AMD EPYC, Intel Xeon).", "HSE06 single point, 3 runs (166 atoms): 475 to 554 s each on 16 vCPUs (AMD EPYC)."]}